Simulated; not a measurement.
{"formula": "V6CrCo", "space_group": "Cmmm", "property": "magnetic moments under pressure", "method": {"name": "r²SCAN, from cells of slightly less and more volume with the shape and atoms relaxed, at 0 K", "program": "dft", "known_error": "In our tests of r²SCAN on three strongly magnetic metals, the net moment's fall with pressure was within 12% of the measured one in two of them, but three times too small in YFe₂, and in 29 crystals whose d ln m/d ln V was 1 or more, another meta-GGA found no magnetic order in half, and typically differed by a factor of two in the rest."}, "notes": ["The remaining notes are on the crystal's structure and ground state.", "r²SCAN puts the magnetic metals Cr, Fe and Co too low in energy beside many of their compounds, so one that has been made can seem unstable, most of all where that element is among its competing phases."], "caution": "The crystal's structure or ground state is in some doubt; see the notes after the results.", "structure": {"cell": {"a": 5.836, "b": 8.376, "c": 4.07}, "sites": [["V", "4e", 0.25, 0.25, 0], ["V", "4h", 0.244, 0, 0.5], ["V", "4j", 0, 0.2508, 0.5], ["Cr", "2a", 0, 0, 0], ["Co", "2b", 0.5, 0, 0]], "relaxed_in": "r²SCAN", "starting_structure": "a calculated one from the Alexandria database"}, "values": {"log_moment_slope_with_log_volume": null, "hydrostatic_bulk_modulus_GPa": 199}, "ground_state": {"method": "r²SCAN", "program": "dft", "energy_above_hull_meV_per_atom": 36, "magnetic_order": "ferrimagnetic", "kind_of_order_is_decided_in_this_method": false}, "notes_on_the_results": {"notes": ["With 2% less and more volume (steps of 0.02 in ln V), and the shape and atoms relaxed, in the same magnetic order, the pressure changes by +4.26 and −3.70 GPa, which is a bulk modulus of 199 GPa. Each 1% of volume changes a by 0.34%, b by 0.39% and c by 0.28%.", "The moments are lost when squeezed, so no slope is given. From the squeezed cell to the stretched one, the integral of the spin density's size is 0.000, 0.115 and 0.220 μB per atom.", "The remaining notes are on the crystal's structure and ground state.", "The magnetic order is undecided, since the lowest states are too close to rank with confidence. DFT often gives a metal weak moments that the real one lacks, so this one's may not be real."]}, "run_times": {"this_property": ["r²SCAN relaxation in a fixed cell, 10 runs (8 atoms, 864 k-points, spin-polarised): from 17 s (1 step) to 94 s (4 steps) on 16 vCPUs, summing to 7.3 min."]}}